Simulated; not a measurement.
{"formula": "TlCrSnS4", "space_group": "Pm", "property": "magnetic ordering temperature, exchange couplings and magnons", "method": {"name": "r²SCAN+rVV10 fit to collinear orders' energies, with a classical Monte Carlo", "program": "The DFT code and UppASD 6.0.2", "known_error": "On insulators in our tests, it came within a quarter of the measured ordering temperature for 8 of 17, and was mostly too high."}, "notes": ["The couplings are from the energies of collinear orders, with the relaxed crystal held. 16 runs were made, in cells of up to 28 atoms. The k-meshes have 30 to 64 points.", "The Curie–Weiss temperature is much rougher than an ordering temperature, and can have the wrong sign where couplings compete.", "A coupling's neighbours are the number of such pairs that an atom of its first site has, on average.", "With the same couplings, quantum spins S would have mean-field and Curie–Weiss temperatures (S + 1)/S times as large as these classical ones.", "For Cr, Mn, Fe and Ni, r²SCAN's couplings are about 1.2 to 2.2 times too strong (judging by Alaei et al., arXiv:2504.15764). Classical spins order too low, which partly hides that in the temperature.", "The values leave out spin–orbit coupling.", "The remaining notes are on the crystal's structure and ground state.", "Without a U, the gap in r²SCAN+rVV10 of a compound with moments on an open d shell can be several times too narrow.", "r²SCAN+rVV10 can choose the wrong magnetic order, or give one to a crystal that really has none."], "caution": "Some of these results are doubtful; see the notes after them.", "values": {"neel_temperature_K": 75, "mean_field_temperature_K": 179, "curie_weiss_temperature_K": 26, "model_keeps_the_order": true, "magnon_bandwidth_meV": 52, "fastest_magnon_speed_km_per_s": 12, "mean_spins_with_what_they_induce_μB": {"Cr": 3.0}, "chief_couplings": [{"pair": "Cr–Cr", "distance_Å": 3.63, "neighbours": 2, "spins": "parallel", "J_meV": 14.4}, {"pair": "Cr–Cr", "distance_Å": 6.21, "neighbours": 2, "spins": "opposed", "J_meV": -7.2}, {"pair": "Cr–Cr", "distance_Å": 7.19, "neighbours": 4, "spins": "opposed", "J_meV": -1.4}, {"pair": "Cr–Cr", "distance_Å": 7.25, "neighbours": 2, "spins": "parallel", "J_meV": -1.1}]}, "structure": {"cell": {"a": 6.209, "b": 3.627, "c": 7.841, "beta": 106.19}, "sites": [["Tl", "1a", 0, 0, 0], ["Cr", "1a", 0.15, 0, 0.5084], ["Sn", "1b", 0.6511, 0.5, 0.505], ["S", "1a", 0.5353, 0, 0.6933], ["S", "1a", 0.7659, 0, 0.3182], ["S", "1b", 0.0616, 0.5, 0.685], ["S", "1b", 0.2409, 0.5, 0.331]], "relaxed_in": "r²SCAN+rVV10", "starting_structure": "a calculated one, made by putting other elements into a structure from the Materials Project or the Crystallography Open Database and relaxing it with the learned potential PET-OMat"}, "ground_state": {"method": "r²SCAN+rVV10", "program": "dft", "energy_above_hull_meV_per_atom": 0, "magnetic_order": "antiferromagnetic"}, "notes_on_the_results": {"notes": ["They are fitted to E = −Σ J e·e over pairs of unit vectors, so a positive J favours parallel spins. There are 5 couplings, out to 7.8 Å, which take in those of longer bonds. Of the couplings, 1 is too small to tell from none, and taken as none. The fit misses the energies by 0.15 meV per spin, where those energies span 43 meV per spin.", "All of one atom's couplings add up to: Cr +46.3 meV. In such a sum each counts as positive where it favours this order. In the model, parallel spins lie 20 meV per spin above this order, with the structure held.", "In the model this order is stable against every small turn, so no spiral, canting or other order lies lower.", "In one direction its order has next to no stiffness, since its layers or chains are hardly coupled or since couplings cancel, and a lone layer or chain of such spins never quite orders. So the Monte Carlo's figure is only an estimate: the temperature at which the order spreads across the finite sample that was simulated, or across one of its layers. Whether and where the real crystal orders would depend on its anisotropy and on quantum fluctuations, which are left out.", "The magnons are from linear spin-wave theory without anisotropy. The long waves' speed in the slowest direction couldn't be settled."]}, "run_times": {"this_property": ["r²SCAN+rVV10 single point, 16 runs (spin-polarised): from 6 s (14 atoms, 60 k-points) to 32 s (28 atoms, 36 k-points) on 16 vCPUs, summing to 4.4 min.", "UppASD, classical Heisenberg Monte Carlo temperature scan with the model's ground state and spin waves (2 spins and 10 couplings per cell, supercells of some thousands of spins): 34 s on 16 vCPUs (AMD EPYC).", "Together these used 80 vCPU-minutes."]}}